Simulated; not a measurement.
{"film": "amorphous La₂Si₂O₇", "gas": "O₂", "method": "Plane-wave PAW DFT in VASP 6.6.1, at Γ, in fixed periodic cells with one neutral molecule or atom of the gas. The learned potential PET-MAD-S 1.6, with D3, proposed the sites and paths, and chose the optimiser's steps. It knows no spin, so it was shown N₂ in place of O₂. The search can therefore miss places where O₂ takes an electron from the film or reacts with it. Any structure here was then relaxed on r²SCAN+rVV10's own forces, with a cutoff of 400 eV and VASP's standard PAW datasets for most non-metals. Those settings also gave the vibrations, and leave multiple bonds such as N₂'s about 1% too long. Energies are single points at those structures, with more accurate datasets and a cutoff of 600 eV, in r²SCAN+rVV10, rev-vdW-DF2, PBE0-D3(BJ) and r²SCAN. The last lacks long-range dispersion, and any of them may prefer another site or path than the first's. O₂ is held in its triplet. Energies have no zero-point or thermal term, unless they say so.", "cells": "The film is modelled by 6 periodic cells, with no surface, which were chosen from 8 for a low energy, a wide gap and few dangling bonds. First the learned potential PET-MAD-S 1.6 quenched them from the melt at a median of about 70 K/ps, with springs to keep hot anions from pairing. r²SCAN, in an earlier build of our DFT code, then aged each by keeping whichever of over 100 local disturbances lowered it, and r²SCAN+rVV10 relaxed it to zero stress. This case tried 5 of them, with their atoms relaxed again in VASP.", "check_against_measurements": "This case has no verdict of its own. r²SCAN+rVV10's medians, with zero-point energy, were compared with measurements by marks that were set beforehand. Plain, melt-quenched amorphous SiO₂ passes, against silica glass. For He, Ne, H₂, O₂, Ar and N₂ the barriers to diffusion are off by 0.11 eV (14%) on average, and the permeabilities, at 200 to 1,000 °C, by a factor of 5. With Kr too, the permeabilities' activation energies are off by 0.16 eV (19%). Ar's barriers are too high, and O₂'s and N₂'s too low. SiO₂ of ordinary density that was built by bond switching is too open: its permeabilities are about 30 times too high, and their activation energies just miss their mark of 25%. A looser set of four barriers to diffusion, whose real films may differ from these cells, is off by 44%, and misses its mark of 35%. He's in amorphous ZrSiO₄ is within 1%, and water's is too low by under 10% in SiO₂ and by about a quarter in porous SiCOH, but H₂'s in hydrogenated carbon is six times too high. Against membranes that probably have pores or defects, with no mark, the activation energies of He and H₂ in SiC:H are six to eight times too high, and in the most methylated SiCOH, He's is about 20% too high and CO₂'s a third of the measured one. So a deposited film may pass a gas far more easily than these cells do.", "known_errors": "These are of the barrier to permeation in r²SCAN+rVV10, with percentages of the values' mean size. A case's cells scatter by 0.42 eV (37%) on average, as a standard deviation, so a median of five is itself rough. In cells of 22 films, nearly all of light elements, eight k-points or single points in a second code (our DFT code) each moved it by under 0.01 eV (under 1%) on average. Relaxing at the final settings moved it by 0.02 eV (1%), mostly through one cell that fell by a fifth. In the learned potential, eight copies of the cell with one molecule lowered it by 0.04 eV (3%) on average, and by up to 0.12 eV, in the 20 that converged. A harder search from another seed gave the same value, to 0.03 eV, in 24 of 28 cells, a lower one in two, a higher one in one, and no path in one. ", "film_alone": {"atoms_in_a_cell": {"La": 20, "O": 70, "Si": 20}, "density_g_per_cm3": 4.71, "median_gap_at_Γ_eV": {"r²SCAN+rVV10": 4.51, "rev-vdW-DF2": 3.98, "PBE0-D3(BJ)": 6.59, "r²SCAN": 4.6}}, "definitions": "A cell's path is the lowest that was found on which the gas can go on without end, in any one direction, through the periodic film. A window is a narrow place between two voids, and a top is a maximum of the energy along a path. The barrier to permeation is the highest top's energy minus the free gas's, and is negative where the whole path lies below that. The barrier to diffusion is that top's energy minus the cell's lowest site's, for a gas that has come to equilibrium among the sites. The gas has to stay whole, with no new covalent bond, though it may bind to a metal's ion, and H₂O, NH₃, HF and H₂ to any cation. Nothing here includes pinholes, cracks, grain boundaries, pores wider than a cell or transport after a reaction, any of which can carry far more in a real film. The potential searched the windows, dropping any hop in which the gas reacts, and it alone shows that a path joins up. DFT converged those of its tops that could be the highest, and their rivals, and then relaxed to both sides of the highest. A ring is a loop of the film's bonds at that top. The gas is followed in straight lines from the top to the minima on both sides, and may cross the smallest ring well before or after the top, which counts only if that ring is still whole. A larger ring is also named if one was found around the gas at the top. A top's lowest vibration is taken for the one along the path, and is left out. The gas's vibrations are harmonic, with the film held. One whose force constant is negative or under 0.05 eV/Å² is listed as soft, and is raised to that wherever it's used. The film's strain energy is that of its atoms as they stand, with the gas taken away, minus the relaxed film's. Two of the film's atoms count as bonded up to 0.33 Å beyond their covalent radii's sum, but not a metal to a metal, Si or Ge, nor two cations that only share an edge. A bond is listed as broken or made only if their distance also changes by more than 0.5 Å.", "cells_with_a_value": 5, "doubts": ["Some of these results are doubtful; see the notes after them."], "median_barrier_to_permeation_eV": {"r²SCAN+rVV10": 1.76, "rev-vdW-DF2": 1.8, "PBE0-D3(BJ)": 2.17, "r²SCAN": 2.09}, "methods_with_dispersion_agree_on_that": {"on_the_sign": true, "spread_eV": 0.41, "as_a_percent_of_r²SCAN+rVV10's": 23}, "median_barrier_to_diffusion_eV": {"r²SCAN+rVV10": 1.73, "rev-vdW-DF2": 1.66, "PBE0-D3(BJ)": 1.8, "r²SCAN": 1.72}, "r²SCAN+rVV10's_medians_with_the_gas's_zero-point_energy_eV": {"permeation": 1.82, "diffusion": 1.72}, "rough_permeability": {"about": "By transition-state theory at each cell's highest top alone: (kT/h) × (q_top/q_gas) × exp(−E/kT) × L²/(3V) ÷ RT. E is the barrier to permeation with no zero-point energy, L the path's repeat and V the cell's volume. q_top is the partition function of the gas's vibrations there, less the lowest, and q_gas the free ideal gas's in a unit volume, both from the bottoms of their wells. Every method takes r²SCAN+rVV10's vibrations. For a dilute gas, the flux through a film is this times the difference in pressure, divided by the thickness. It leaves out other paths and tops, tunnelling, the film's own motion and any change in the film on heating. It's therefore uncertain by a power of ten at best, and by many where the barrier is high, the film is cold or the cells differ.", "median_log10_of_mol_per_m_s_Pa": {"25 °C": {"r²SCAN+rVV10": -46.5, "rev-vdW-DF2": -47.2, "PBE0-D3(BJ)": -53.4, "r²SCAN": -52.0}, "200 °C": {"r²SCAN+rVV10": -35.2, "rev-vdW-DF2": -35.6, "PBE0-D3(BJ)": -39.5, "r²SCAN": -38.6}, "400 °C": {"r²SCAN+rVV10": -29.4, "rev-vdW-DF2": -29.7, "PBE0-D3(BJ)": -32.4, "r²SCAN": -31.8}, "900 °C": {"r²SCAN+rVV10": -23.4, "rev-vdW-DF2": -23.6, "PBE0-D3(BJ)": -25.2, "r²SCAN": -24.8}}, "r²SCAN+rVV10's_in_each_cell": {"25 °C": [-50.3, -46.5, -41.7, -54.2, -44.1], "200 °C": [-37.4, -35.2, -31.9, -39.9, -33.5], "400 °C": [-30.8, -29.4, -26.9, -32.6, -28.0], "900 °C": [-24.1, -23.4, -21.7, -25.2, -22.4]}}, "by_cell": {"cell 1": {"search": "The potential tried 70 windows and relaxed 109 hops among 67 sites, in 76,313 force calls. The path repeats after 11.6 Å. DFT was run at 8 of its 15 tops, and at 5 of rival paths.", "highest_top": {"energy_above_the_free_gas_eV": {"r²SCAN+rVV10": 2.01, "rev-vdW-DF2": 2.03, "PBE0-D3(BJ)": 2.36, "r²SCAN": 2.33}, "r²SCAN+rVV10": {"it_is": "a converged saddle", "zero-point_energy_above_the_free_gas's_eV": 0.05, "gas's_wavenumbers_per_cm": [140, 190, 280, 340, 1440], "gas's_bonds_Å": [1.246], "nearest_contacts_Å": "O···O 2.34, O···O 2.50, O···La 2.56, O···O 2.59, O···O 2.61, O···Si 2.67", "gas's_Bader_charge": -0.23, "gas's_share_of_its_free_spin": 0.89, "from_its_centre_to_the_untouched_film's_nearest_atom_Å": 1.63, "film's_largest_move_Å": "La 1.40", "film's_strain_energy_eV": 1.5, "film's_bonds_changed": {"broken": {"La–O": 6}, "made": {"La–O": 6}}, "gas's_atoms_from_its_centre_Å": "O 0.38 -0.12 -0.48; O -0.38 0.12 0.48", "film's_atoms_within_4_Å_of_that_centre": "O -2.12 -1.38 0.01; O 1.27 2.19 -0.15; Si 2.17 1.33 0.87; O 1.09 -2.31 0.98; La -0.98 -1.77 -1.88; O 1.24 1.18 2.19; O 2.76 -0.19 0.59; O -0.88 0.81 -2.69; O -1.84 2.56 -0.06; Si 2.49 -1.59 1.41; La -3.09 0.56 0.94; La -1.19 -2.85 1.67; La -0.47 3.20 -1.82; O -2.01 1.71 2.91; O -0.16 -1.68 3.57"}}, "barrier_to_diffusion_eV": {"r²SCAN+rVV10": 1.73, "rev-vdW-DF2": 1.57, "PBE0-D3(BJ)": 1.8, "r²SCAN": 1.72}, "the_step_across_that_top_in_r²SCAN+rVV10": {"gas's_move_Å": 4.9, "film's_largest_move_Å": 1.1, "smallest_ring_found_that_the_gas_passes_through": "La₃Si₂O₅", "top_above_the_minima_on_its_two_sides,_at_the_relaxations'_settings_eV": [1.55, 0.75]}}, "cell 2": {"search": "The potential tried 71 windows and relaxed 93 hops among 59 sites, in 55,192 force calls. The path repeats after 11.1 Å. DFT was run at 3 of its 5 tops, and at 1 of rival paths.", "highest_top": {"energy_above_the_free_gas_eV": {"r²SCAN+rVV10": 1.76, "rev-vdW-DF2": 1.8, "PBE0-D3(BJ)": 2.17, "r²SCAN": 2.09}, "r²SCAN+rVV10": {"it_is": "a converged saddle", "zero-point_energy_above_the_free_gas's_eV": 0.06, "gas's_wavenumbers_per_cm": [230, 250, 290, 350, 1430], "gas's_bonds_Å": [1.249], "nearest_contacts_Å": "O···O 2.37, O···O 2.40, O···O 2.45, O···O 2.45, O···Si 2.54, O···La 2.58", "gas's_Bader_charge": -0.22, "gas's_share_of_its_free_spin": 0.89, "from_its_centre_to_the_untouched_film's_nearest_atom_Å": 2.0, "film's_largest_move_Å": "O 0.50", "film's_strain_energy_eV": 0.76, "film's_bonds_changed": {"broken": {"La–O": 1}, "made": {"La–O": 1}}, "gas's_atoms_from_its_centre_Å": "O -0.18 0.39 0.46; O 0.18 -0.39 -0.46", "film's_atoms_within_4_Å_of_that_centre": "O 0.71 -2.11 1.08; O -2.24 0.95 -0.63; Si -0.74 -1.74 1.73; O 2.11 1.13 0.91; O -2.04 -1.43 0.75; O 2.03 0.72 -1.63; La -0.67 1.04 -2.44; Si 1.89 1.90 -0.53; O 0.49 2.64 -0.68; Si -3.00 -0.24 0.14; O -0.71 -0.65 2.92; La 2.95 -1.22 0.19; O -1.57 -1.39 -2.46; O -1.87 2.84 1.83; O 2.19 -2.98 -1.42; La 0.42 -2.53 -3.04"}}, "barrier_to_diffusion_eV": {"r²SCAN+rVV10": 1.7, "rev-vdW-DF2": 1.66, "PBE0-D3(BJ)": 1.75, "r²SCAN": 1.68}, "the_step_across_that_top_in_r²SCAN+rVV10": {"gas's_move_Å": 2.7, "film's_largest_move_Å": 0.4, "smallest_ring_found_that_the_gas_passes_through": "La₂Si₂O₄", "top_above_the_minima_on_its_two_sides,_at_the_relaxations'_settings_eV": [0.09, 0.59]}}, "cell 3": {"search": "The potential tried 74 windows and relaxed 92 hops among 58 sites, in 70,225 force calls. The path repeats after 12.1 Å. DFT was run at 6 of its 6 tops, and at 3 of rival paths. It found a dip beside the highest, and so searched on beyond that.", "highest_top": {"energy_above_the_free_gas_eV": {"r²SCAN+rVV10": 1.52, "rev-vdW-DF2": 1.63, "PBE0-D3(BJ)": 1.83, "r²SCAN": 1.83}, "r²SCAN+rVV10": {"it_is": "a converged saddle", "zero-point_energy_above_the_free_gas's_eV": 0.04, "gas's_wavenumbers_per_cm": [120, 160, 250, 300, 1470], "gas's_bonds_Å": [1.244], "nearest_contacts_Å": "O···O 2.45, O···O 2.47, O···O 2.54, O···O 2.56, O···O 2.69, O···Si 2.71", "gas's_Bader_charge": -0.2, "gas's_share_of_its_free_spin": 0.91, "from_its_centre_to_the_untouched_film's_nearest_atom_Å": 1.75, "film's_largest_move_Å": "O 1.04", "film's_strain_energy_eV": 1.07, "film's_bonds_changed": {"broken": {"La–O": 2}, "made": {"La–O": 2}}, "gas's_atoms_from_its_centre_Å": "O 0.29 -0.47 -0.29; O -0.29 0.47 0.29", "film's_atoms_within_4_Å_of_that_centre": "O -2.44 -0.71 0.63; O 1.53 2.19 -0.12; O 0.81 0.77 -2.47; O -0.52 -2.66 0.45; La 2.20 0.26 1.67; Si -1.88 -2.09 -0.18; Si 0.92 2.12 -1.64; O 2.92 0.08 -0.49; O -1.92 -1.68 -1.74; O 0.54 1.54 2.65; Si -3.11 0.73 0.99; O -2.23 1.75 1.87; O -0.47 2.94 -1.75; O 0.73 -1.32 3.12; La -0.19 -1.08 -3.29; La -1.25 0.23 3.60; O 2.34 -1.73 -2.50; Si 3.40 -0.85 -1.69; O -3.59 1.56 -0.33; La 0.53 3.69 1.43"}}, "barrier_to_diffusion_eV": {"r²SCAN+rVV10": 1.79, "rev-vdW-DF2": 1.8, "PBE0-D3(BJ)": 1.88, "r²SCAN": 1.8}, "the_step_across_that_top_in_r²SCAN+rVV10": {"gas's_move_Å": 0.9, "film's_largest_move_Å": 0.3, "top_above_the_minima_on_its_two_sides,_at_the_relaxations'_settings_eV": [0.11, 0.01]}}, "cell 4": {"search": "The potential tried 72 windows and relaxed 75 hops among 59 sites, in 53,659 force calls. The path repeats after 11.6 Å. DFT was run at 5 of its 9 tops, and at 4 of rival paths.", "highest_top": {"energy_above_the_free_gas_eV": {"r²SCAN+rVV10": 2.24, "rev-vdW-DF2": 2.15, "PBE0-D3(BJ)": 2.87, "r²SCAN": 2.59}, "r²SCAN+rVV10": {"it_is": "a converged saddle", "zero-point_energy_above_the_free_gas's_eV": 0.04, "gas's_wavenumbers_per_cm": [170, 240, 290, 310, 1340], "gas's_bonds_Å": [1.257], "nearest_contacts_Å": "O···O 2.51, O···O 2.51, O···O 2.52, O···O 2.55, O···La 2.60, O···O 2.64", "gas's_Bader_charge": -0.26, "gas's_share_of_its_free_spin": 0.85, "from_its_centre_to_the_untouched_film's_nearest_atom_Å": 1.36, "film's_largest_move_Å": "O 2.03", "film's_strain_energy_eV": 1.6, "part_of_that_which_stays_once_the_film_is_relaxed_without_the_gas_eV": 0.95, "film's_bonds_changed": {"broken": {"La–O": 2}, "made": {"La–O": 1}}, "gas's_atoms_from_its_centre_Å": "O -0.24 -0.40 0.42; O 0.24 0.40 -0.42", "film's_atoms_within_4_Å_of_that_centre": "O 2.20 -0.23 1.01; La -1.85 1.71 0.39; O -0.28 -2.14 -1.40; O -2.24 -0.09 -1.27; O 0.19 0.91 2.52; La 1.58 -2.37 -0.04; Si -1.75 -1.58 -1.70; Si 1.67 0.28 2.47; O 2.40 1.27 -1.44; O 2.25 -1.38 -2.18; O -1.54 2.81 -1.60; O 0.23 1.08 -3.47; O -0.57 -3.32 1.41; O -0.37 3.57 0.74; Si 2.98 0.07 -2.34; La 0.77 3.20 -1.92; La -2.60 -2.07 1.95; O -2.86 -2.46 -0.78; O -3.60 0.34 1.35"}}, "barrier_to_diffusion_eV": {"r²SCAN+rVV10": 2.39, "rev-vdW-DF2": 2.15, "PBE0-D3(BJ)": 2.79, "r²SCAN": 2.42}, "the_step_across_that_top_in_r²SCAN+rVV10": {"gas's_move_Å": 1.2, "film's_largest_move_Å": 0.3, "top_above_the_minima_on_its_two_sides,_at_the_relaxations'_settings_eV": [0.17, 0.1]}}, "cell 5": {"search": "The potential tried 72 windows and relaxed 126 hops among 79 sites, in 66,978 force calls. The path repeats after 16.4 Å. DFT was run at 2 of its 12 tops, and at 3 of rival paths.", "highest_top": {"energy_above_the_free_gas_eV": {"r²SCAN+rVV10": 1.66, "rev-vdW-DF2": 1.76, "PBE0-D3(BJ)": 1.9, "r²SCAN": 1.97}, "r²SCAN+rVV10": {"it_is": "a converged saddle", "zero-point_energy_above_the_free_gas's_eV": 0.05, "gas's_wavenumbers_per_cm": [190, 210, 260, 310, 1420], "gas's_bonds_Å": [1.25], "nearest_contacts_Å": "O···O 2.40, O···O 2.43, O···O 2.46, O···La 2.67, O···O 2.71, O···La 2.72", "gas's_Bader_charge": -0.23, "gas's_share_of_its_free_spin": 0.88, "from_its_centre_to_the_untouched_film's_nearest_atom_Å": 1.38, "film's_largest_move_Å": "O 1.23", "film's_strain_energy_eV": 1.18, "film's_bonds_changed": {"broken": {"La–O": 4}, "made": {"La–O": 7}}, "gas's_atoms_from_its_centre_Å": "O -0.56 -0.27 -0.02; O 0.56 0.27 0.02", "film's_atoms_within_4_Å_of_that_centre": "O -0.26 1.46 -1.94; O 0.29 -2.37 0.94; O -1.74 0.96 1.67; La 0.32 -0.63 2.58; La -1.42 -1.03 -2.43; O 2.49 -0.97 1.46; La -1.83 2.43 -0.39; O 0.67 -2.24 -2.00; O 2.13 0.12 -2.29; La 2.69 -1.48 -0.76; Si 0.96 1.04 -2.85; O 0.72 1.79 2.57; O 0.71 3.25 0.17; O -3.08 0.66 -1.45; Si -2.72 -0.05 2.46; Si 0.70 3.18 1.78; O -1.94 -1.43 2.84; O -2.00 -3.14 -1.43"}}, "barrier_to_diffusion_eV": {"r²SCAN+rVV10": 1.21, "rev-vdW-DF2": 1.19, "PBE0-D3(BJ)": 1.24, "r²SCAN": 1.2}, "the_step_across_that_top_in_r²SCAN+rVV10": {"gas's_move_Å": 5.6, "film's_largest_move_Å": 0.6, "smallest_ring_found_that_the_gas_passes_through": "La₄O₄", "top_above_the_minima_on_its_two_sides,_at_the_relaxations'_settings_eV": [1.16, 0.63]}}}, "notes_on_the_results": {"doubts": ["In cell 1, r²SCAN+rVV10 confirmed no saddle at 1 of the path's tops, and slid well aside and below the proposal there, so the value may be too low.", "The search in cell 1 stopped at its limit, so a lower path is more likely to have been missed there.", "The search in cell 2 stopped at its limit, so a lower path is more likely to have been missed there.", "In r²SCAN+rVV10 the gas stops in a dip beside cell 3's highest top, and the top beyond that dip wasn't found, so the value is only a lower bound for that path.", "The search in cell 3 stopped at its limit, so a lower path is more likely to have been missed there.", "The search in cell 4 stopped at its limit, so a lower path is more likely to have been missed there."]}, "run_times": ["r²SCAN+rVV10 relaxation and vibrations of the free gas, in VASP (2 atoms): 442 s on 16 vCPUs (AMD EPYC).", "single points in r²SCAN+rVV10, then rev-vdW-DF2, then r²SCAN, then PBE0-D3(BJ), in VASP, 16 runs (2 to 112 atoms): 340 to 21,146 s each on 16 vCPUs (AMD EPYC, Intel Xeon).", "r²SCAN+rVV10 relaxation of the film alone, in VASP, 12 runs (110 atoms): 386 to 12,515 s each on 16 vCPUs (AMD EPYC, Intel Xeon).", "the search for sites and paths with the learned potential PET-MAD-S 1.6, 5 runs (112 atoms): 7,194 to 11,005 s each on 16 vCPUs (AMD EPYC, Intel Xeon).", "r²SCAN+rVV10 relaxation of the gas at a site, in VASP, 11 runs (112 atoms): 783 to 3,988 s each on 16 vCPUs (AMD EPYC, Intel Xeon).", "r²SCAN+rVV10 search for the saddle at a top, in VASP, 41 runs (112 atoms): 1,433 to 15,399 s each on 16 vCPUs (AMD EPYC, Intel Xeon).", "r²SCAN+rVV10 relaxations from both sides of the highest top, in VASP, 5 runs (112 atoms): 3,656 to 23,652 s each on 16 vCPUs (AMD EPYC, Intel Xeon).", "single points in r²SCAN+rVV10, in VASP, 10 runs (110 atoms): 579 to 1,319 s each on 16 vCPUs (AMD EPYC, Intel Xeon).", "r²SCAN+rVV10 vibrations of the gas in the held film, in VASP, 10 runs (112 atoms): 2,381 to 4,829 s each on 16 vCPUs (AMD EPYC, Intel Xeon).", "a relaxation of the gas at a site, in VASP, with no result as it passed its time limit: 21,604 s on 16 vCPUs (Intel Xeon).", "r²SCAN+rVV10 relaxation of the gas at a site, in VASP (112 atoms): 1,297 s on 32 vCPUs (AMD EPYC)."]}